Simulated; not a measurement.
{"formula": "Ba2IrGa2", "space_group": "R-3m", "property": "relaxed structure and formation energy", "method": {"name": "r²SCAN+rVV10", "program": "dft"}, "notes": ["A learned potential took the relaxation's first steps, and DFT finished it. No distortion of lower symmetry was looked for, except any that an order of spins or orbitals brings, so the crystal may be unstable against one.", "The values with spin–orbit coupling rest on a further run, with no atom moved and the spins started along c. All the others leave it out.", "The hull is built from a list of measured and predicted phases of these elements, in the same method. Most of those were relaxed by a learned potential and then loosely by DFT, which in a few left the potential's cell as it was.", "In our tests the cohesive energies of 22 transition metals missed by 0.4 eV per atom on average, and a compound carries its elements' errors in proportion.", "The states at the Fermi level are averaged over about 0.1 eV.", "The formation energy is relative to bcc Ba, fcc Ir and α-Ga.", "Our list of phases has no other structure of this formula, so none was compared.", "r²SCAN+rVV10 can give a metal moments that are too large, or that the real one lacks, and can choose the wrong order."], "values": {"formation_energy_eV_per_atom": -0.455, "energy_above_hull_meV_per_atom": 66, "cohesive_energy_eV_per_atom": 4.08, "band_gap_eV": 0.0, "states_at_fermi_level_per_eV_per_atom": 0.71, "unenhanced_sommerfeld_coefficient_mJ_per_K2_per_mol_of_atoms": 1.68, "density_g_per_cm3": 6.5, "volume_Å3_per_atom": 30.99, "magnetic_order": "antiferromagnetic", "kind_of_order_is_decided_in_this_method": true, "net_moment_μB_per_formula_unit": 0.0, "formation_energy_with_spin_orbit_eV_per_atom": -0.452, "band_gap_with_spin_orbit_eV": 0.0, "states_at_fermi_level_with_spin_orbit_per_eV_per_atom": 0.7, "dimensions_of_bonding": 3, "is_polar": false, "nearest_neighbours_Å": {"Ir–Ga": 2.55, "Ba–Ga": 3.33}, "neighbours": {"Ba": "4 Ga (3 at 3.33 and 1 at 3.46 Å), 3 Ir at 3.77 Å and 7 Ba (1 at 4.03 and 6 at 4.29 Å)", "Ir": "6 Ga at 2.55 Å", "Ga": "3 Ir at 2.55 Å, 3 Ga at 2.77 Å and 3 Ba at 3.33 Å"}, "lowest_mixture_of_other_formulas": [{"formula": "Ba8Ga7", "space_group": "P2_13", "share_of_atoms": 0.429, "formation_energy_eV_per_atom": -0.475, "structure_is_from": "the Materials Project"}, {"formula": "BaIr2Ga2", "space_group": "Fddd", "share_of_atoms": 0.381, "formation_energy_eV_per_atom": -0.618, "structure_is_from": "OQMD"}, {"formula": "Ba2IrGa", "space_group": "R3m", "share_of_atoms": 0.191, "formation_energy_eV_per_atom": -0.43, "structure_is_from": "OQMD"}], "energy_above_that_mixture_meV_per_atom": 66}, "structure": {"cell": {"a": 4.291, "c": 29.159}, "sites": [["Ba", "6c", 0, 0, 0.4309], ["Ir", "3a", 0, 0, 0], ["Ga", "6c", 0, 0, 0.3121]], "relaxed_in": "r²SCAN+rVV10", "before_relaxation": {"source": "a calculated one from the Alexandria database", "space_group": "R-3m", "cell": {"a": 4.339, "c": 30.276}, "sites": [["Ba", "6c", 0, 0, 0.4274], ["Ir", "3a", 0, 0, 0], ["Ga", "6c", 0, 0, 0.3117]]}}, "notes_on_the_results": {"notes": ["The crystal's strongest bonds, judged by their lengths, formed layers before its relaxation, and now form a three-dimensional network. A bond that joins them, Ba–Ba, has shortened from 4.40 to 4.03 Å."], "on_the_method": {"known_error": "On compounds with a large volume per atom in our tests, it missed measured formation enthalpies by 0.06 eV per atom and volumes by 1.7% on average. Its competing phases and elements may have used any of our builds. Put on one zero, their energies agreed within 0.13 meV per atom in nine of ten, but about one magnetic run in fifty ended in another state."}}, "run_times": {"relaxation_and_ground_state": ["The learned potential PET-MAD, first guess at the structure, which DFT may not use (5 atoms): 16 s on 4 vCPUs (AMD EPYC).", "r²SCAN+rVV10 single point, 4 runs: from 7 s (5 atoms, 256 k-points, light settings) to 21 s (10 atoms, 128 k-points, spin-polarised, light settings) on 4 vCPUs (AMD EPYC), summing to 51 s.", "r²SCAN+rVV10 single point, 4 runs (spin-polarised): from 14 s (5 atoms, 722 k-points) to 16 s (10 atoms, 128 k-points, light settings) on 16 vCPUs (AMD EPYC), summing to 59 s.", "r²SCAN+rVV10 relaxation, 3 runs (spin-polarised): from 10 s (5 atoms, 338 k-points, 2 steps) to 61 s (5 atoms, 338 k-points, 19 steps) on 16 vCPUs (AMD EPYC), summing to 90 s.", "r²SCAN+rVV10 single point with band energies (10 atoms, 361 k-points, bands at 88 k-points, spin-polarised): 24 s on 16 vCPUs (AMD EPYC).", "r²SCAN+rVV10 single point with density of states (10 atoms, 100 k-points, 800-point k-mesh for the density of states, spin-polarised): 21 s on 16 vCPUs (AMD EPYC).", "r²SCAN+rVV10+SOC single point with density of states (10 atoms, 100 k-points, 800-point k-mesh for the density of states): 34 s on 16 vCPUs (AMD EPYC).", "Together these used 65 vCPU-minutes."]}}